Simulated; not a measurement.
{"formula": "SrHfO3", "space_group": "I4/mcm", "property": "shifts of the vibrations at Γ with pressure", "method": {"name": "harmonic modes at Γ, from force constants by perturbation theory in r²SCAN, in cells with 2% less and more volume, with the shape and atoms relaxed", "program": "The DFT code, with our own scripts for the modes and their slopes", "known_error": "In our tests on 14 insulators without moments, half of 62 measured slopes, all under 10 cm⁻¹ per GPa, were met within 0.4, and nine in ten within 1.1."}, "notes": ["A Grüneisen parameter is −d ln ν/d ln V, and a slope is that times the frequency over the bulk modulus, both at zero pressure and 0 K.", "A line whose frequency is imaginary or zero is given no shift.", "In our tests, two codes' Grüneisen parameters differed by up to 0.15 for lines above 170 cm⁻¹, and mostly by up to 0.4 for those from 90 to 150, and none under 90 was compared. For a line near 90 cm⁻¹ that pressure softens fast, they were −5.9 and −4.4.", "Polar modes are taken at their transverse frequencies.", "A negative frequency is an imaginary one.", "The values leave out spin–orbit coupling.", "The remaining notes are on the crystal's structure and ground state.", "A real form can lie above another if it is made at high pressure or temperature. DFT can also misrank two forms, as r²SCAN puts rutile above anatase, and hcp Co above bcc.", "The gap in r²SCAN is typically 20 to 30% too narrow, by our tests.", "With spin–orbit coupling a gap in r²SCAN is usually too narrow, so it needn't be nearer the real one than the gap without."], "caution": "Some of these results are doubtful; see the notes after them.", "structure": {"cell": {"a": 5.742, "c": 8.295}, "sites": [["Sr", "4b", 0, 0.5, 0.25], ["Hf", "4c", 0, 0, 0], ["O", "4a", 0, 0, 0.25], ["O", "8h", 0.1958, 0.6958, 0]], "relaxed_in": "r²SCAN", "starting_structure": "a calculated one from the Materials Project"}, "values": {"highest_mode_slope_cm-1_per_GPa": null, "highest_mode_gruneisen_parameter": null, "least_gruneisen_parameter_of_modes_from_50_cm-1": null, "modes": [{"frequency_cm-1": -74, "symmetry": "Eg", "allowed_in": "Raman", "gruneisen_parameter": null, "slope_cm-1_per_GPa": null, "kinetic_energy_and_motion": "O 88%"}, {"frequency_cm-1": 106, "symmetry": "Eu", "allowed_in": "infrared", "gruneisen_parameter": null, "slope_cm-1_per_GPa": null, "kinetic_energy_and_motion": "Sr 64%, O 26%"}, {"frequency_cm-1": 132, "symmetry": "Eg", "allowed_in": "Raman", "gruneisen_parameter": null, "slope_cm-1_per_GPa": null, "kinetic_energy_and_motion": "Sr 87%"}, {"frequency_cm-1": 140, "symmetry": "B2g", "allowed_in": "Raman", "gruneisen_parameter": null, "slope_cm-1_per_GPa": null, "kinetic_energy_and_motion": "Sr 99%"}, {"frequency_cm-1": 146, "symmetry": "A2u", "allowed_in": "infrared", "gruneisen_parameter": null, "slope_cm-1_per_GPa": null, "kinetic_energy_and_motion": "Sr 72%, Hf 22%"}, {"frequency_cm-1": 186, "symmetry": "Eu", "allowed_in": "infrared", "gruneisen_parameter": null, "slope_cm-1_per_GPa": null, "kinetic_energy_and_motion": "Hf 58%, O 37%"}, {"frequency_cm-1": 213, "symmetry": "Eu", "allowed_in": "infrared", "gruneisen_parameter": null, "slope_cm-1_per_GPa": null, "kinetic_energy_and_motion": "O 64%, Hf 33%"}, {"frequency_cm-1": 223, "symmetry": "A2u", "allowed_in": "infrared", "gruneisen_parameter": null, "slope_cm-1_per_GPa": null, "kinetic_energy_and_motion": "O 80%, Hf 20%"}, {"frequency_cm-1": 229, "symmetry": "A1u", "allowed_in": "neither Raman nor infrared", "gruneisen_parameter": null, "slope_cm-1_per_GPa": null, "kinetic_energy_and_motion": "Hf 100%"}, {"frequency_cm-1": 251, "symmetry": "A1g", "allowed_in": "Raman", "gruneisen_parameter": null, "slope_cm-1_per_GPa": null, "kinetic_energy_and_motion": "O 100%"}, {"frequency_cm-1": 257, "symmetry": "B1u", "allowed_in": "neither Raman nor infrared", "gruneisen_parameter": null, "slope_cm-1_per_GPa": null, "kinetic_energy_and_motion": "O 100%"}, {"frequency_cm-1": 261, "symmetry": "Eu", "allowed_in": "infrared", "gruneisen_parameter": null, "slope_cm-1_per_GPa": null, "kinetic_energy_and_motion": "O 59%, Hf 40%"}, {"frequency_cm-1": 396, "symmetry": "Eg", "allowed_in": "Raman", "gruneisen_parameter": null, "slope_cm-1_per_GPa": null, "kinetic_energy_and_motion": "O 99%"}, {"frequency_cm-1": 420, "symmetry": "B2g", "allowed_in": "Raman", "gruneisen_parameter": null, "slope_cm-1_per_GPa": null, "kinetic_energy_and_motion": "O 99%"}, {"frequency_cm-1": 536, "symmetry": "Eu", "allowed_in": "infrared", "gruneisen_parameter": null, "slope_cm-1_per_GPa": null, "kinetic_energy_and_motion": "O 99%; stretches Hf–O"}, {"frequency_cm-1": 562, "symmetry": "A2u", "allowed_in": "infrared", "gruneisen_parameter": null, "slope_cm-1_per_GPa": null, "kinetic_energy_and_motion": "O 99%; stretches Hf–O"}, {"frequency_cm-1": 598, "symmetry": "B1g", "allowed_in": "Raman", "gruneisen_parameter": null, "slope_cm-1_per_GPa": null, "kinetic_energy_and_motion": "O 100%; stretches Hf–O"}, {"frequency_cm-1": 604, "symmetry": "A2g", "allowed_in": "neither Raman nor infrared", "gruneisen_parameter": null, "slope_cm-1_per_GPa": null, "kinetic_energy_and_motion": "O 100%; stretches Hf–O"}, {"frequency_cm-1": 830, "symmetry": "A2g", "allowed_in": "neither Raman nor infrared", "gruneisen_parameter": null, "slope_cm-1_per_GPa": null, "kinetic_energy_and_motion": "O 100%; stretches Hf–O"}], "bulk_modulus_GPa": 163, "percent_change_of_axes_for_1_percent_of_volume": {"a": 0.38, "c": 0.23}}, "ground_state": {"method": "r²SCAN", "program": "dft", "energy_above_hull_meV_per_atom": 7, "magnetic_order": "none"}, "notes_on_the_results": {"notes": ["An imaginary frequency means that in r²SCAN the crystal would distort along that vibration. Moving the atoms along the vibration at 74i cm⁻¹ would lower the space group to C2/c or C2/m, or further, depending on how its components are combined.", "No shift counts as a value, since the structure is unstable as calculated.", "Its harmonic spectrum, by frozen waves, has a mode of 74i cm⁻¹ at Γ, so the crystal may distort at 0 K, and all of this is for the undistorted structure.", "The remaining notes are on the crystal's structure and ground state.", "The crystal lies 7 meV per atom above another structure of this formula, one from the Materials Project in space group Pnma."]}, "run_times": {"this_property": ["r²SCAN relaxation in a fixed cell, 5 runs (10 atoms, 7×7×7 k-mesh): from 5 s (1 step) to 13 s (3 steps) on 16 vCPUs (AMD EPYC), summing to 40 s.", "r²SCAN DFPT Γ-point phonons with their ground state, 3 runs (10 atoms, 75 k-points): 13 to 15 s each on 16 vCPUs (AMD EPYC), summing to 42 s.", "Together these used 22 vCPU-minutes."]}}